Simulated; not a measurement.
{"material": "Au3Cd", "structure_type": "space group Pm-3m", "space_group": "Pm-3m (221)", "method": "Plane-wave PAW DFT, on a perfect, fully ordered crystal. r²SCAN, PBEsol and RPBE each relaxed it at 0 K within its space group, and searched its primitive cell for a lower electronic or magnetic state. Each keeps its own lattice. The main method is r²SCAN, whose lattice and moments any further method takes, with no such search. Spin–orbit coupling is left out unless it's named. The linearised Boltzmann equation was solved with harmonic phonons and their couplings from density-functional perturbation theory. It leaves out thermal expansion, anharmonicity, defects, and scattering by other electrons or by spins. A mean resistivity is that of the mean conductivity. A mean free path is the Fermi surface's ρλ over the resistivity, unless it's weighted by the current.", "lab_check": "This method missed its lab check. At room temperature the main method differed from the measured phonon-limited resistivities of 10 compounds by a factor of 1.6 on average (7 too low). Studies of one compound can differ by 70%. It differed from 16 less certain values, most of which include defects' resistance, by a factor of 1.9 on average (15 too low).", "conventional_cell_by_method": {"r²SCAN": {"a_A": 4.1618}, "PBEsol": {"a_A": 4.1203}, "RPBE": {"a_A": 4.2468}}, "primitive_cell_in_r²SCAN": {"vectors_A": [[4.1618, 0.0, 0.0], [0.0, 4.1618, 0.0], [0.0, 0.0, 4.1618]], "fractional_sites": [["Au", 0.0, 0.5, 0.5], ["Au", 0.5, 0.0, 0.5], ["Au", 0.5, 0.5, 0.0], ["Cd", 0.0, 0.0, 0.0]]}, "by_method": {"r²SCAN": {"resistivity_uohm_cm": {"295 K": 6.22, "373 K": 7.88, "673 K": 14.4}, "at_295_K": {"mean_free_path_nm": 14.2, "current_weighted_mean_free_path_nm": 14.7}, "on_the_0_K_Fermi_surface": {"electron_phonon_coupling": 0.37, "transport_coupling": 0.408, "log_mean_phonon_meV": 7.12, "squared_plasma_energy_eV2": 76.3}}, "PBEsol": {"resistivity_uohm_cm": {"295 K": 5.63, "373 K": 7.14, "673 K": 13.0}, "at_295_K": {"mean_free_path_nm": 15.7, "current_weighted_mean_free_path_nm": 16.4}, "on_the_0_K_Fermi_surface": {"electron_phonon_coupling": 0.302, "transport_coupling": 0.336, "log_mean_phonon_meV": 7.68, "squared_plasma_energy_eV2": 69.2}}, "RPBE": {"resistivity_uohm_cm": {"295 K": 7.24, "373 K": 9.18, "673 K": 16.7}, "at_295_K": {"mean_free_path_nm": 12.6, "current_weighted_mean_free_path_nm": 13.0}, "on_the_0_K_Fermi_surface": {"electron_phonon_coupling": 0.396, "transport_coupling": 0.432, "log_mean_phonon_meV": 6.5, "squared_plasma_energy_eV2": 69.6}}, "r²SCAN with spin–orbit coupling": {"resistivity_uohm_cm": {"295 K": 7.62, "373 K": 9.67, "673 K": 17.5}, "at_295_K": {"mean_free_path_nm": 11.9, "current_weighted_mean_free_path_nm": 12.4}, "on_the_0_K_Fermi_surface": {"electron_phonon_coupling": 0.413, "transport_coupling": 0.453, "log_mean_phonon_meV": 6.82, "squared_plasma_energy_eV2": 69.2}}}, "mean_resistivity_at_295_K": {"range_across_methods_as_percent_of_their_mean": 30.0, "over_copper's_in_the_same_functional": {"r²SCAN": 3.75, "PBEsol": 3.47, "RPBE": 3.88, "r²SCAN with spin–orbit coupling": 4.6}}, "convergence_in_r²SCAN_at_295_K": {"meshes": {"electrons": [16, 16, 16], "phonons": [4, 4, 4], "scattering": [16, 16, 16]}, "compared_with": "only a scattering mesh of half the divisions", "largest_change_of_the_resistivity_along_an_axis_percent": 0.6}, "run_times": ["r²SCAN relaxation of the crystal, with a search for lower electronic states, in the DFT code (4 atoms): 20 s on 32 vCPUs (Intel Xeon).", "PBEsol relaxation of the crystal, with a search for lower electronic states, in the DFT code (4 atoms): 19 s on 32 vCPUs (Intel Xeon).", "RPBE relaxation of the crystal, with a search for lower electronic states, in the DFT code (4 atoms): 46 s on 32 vCPUs (Intel Xeon).", "r²SCAN phonons and phonon-limited resistivity, in the DFT code, 2 runs (4 atoms): 330 to 545 s each on 32 vCPUs (AMD EPYC, Intel Xeon).", "PBEsol phonons and phonon-limited resistivity, in the DFT code, 2 runs (4 atoms): 189 to 626 s each on 32 vCPUs (AMD EPYC, Intel Xeon).", "RPBE phonons and phonon-limited resistivity, in the DFT code, 2 runs (4 atoms): 174 to 200 s each on 32 vCPUs (AMD EPYC, Intel Xeon).", "r²SCAN with spin–orbit coupling phonons and phonon-limited resistivity, in the DFT code, 2 runs (4 atoms): 1,785 to 5,193 s each on 32 vCPUs (AMD EPYC, Intel Xeon)."]}